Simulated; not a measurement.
{"formula": "MgTi5S10", "space_group": "P-1", "property": "electric field gradients and quadrupole couplings", "method": {"name": "r²SCAN", "program": "dft", "known_error": "In our tests on 74 crystals, 83 quadrupole couplings of various elements lay typically 10% from the measured ones, and within 25% four times in five, though small ones can be far off."}, "notes": ["The gradients are for atoms at rest. Vzz is the tensor's principal value of largest size. A coupling is the size of eQVzz/h, for the isotope's tabulated quadrupole moment Q (Stone, IAEA, INDC(NDS)-0833, 2021). A site's number counts its element's sites in the structure's order."], "caution": "Some of these results are doubtful; see the notes after them.", "structure": {"cell": {"a": 5.936, "b": 7.042, "c": 8.512, "alpha": 109.54, "beta": 110.25, "gamma": 90.1}, "sites": [["Mg", "1a", 0, 0, 0], ["Ti", "1e", 0.5, 0.5, 0], ["Ti", "2i", 0.0979, 0.6932, 0.2136], ["Ti", "2i", 0.3092, 0.1033, 0.6], ["S", "2i", 0.014, 0.9638, 0.693], ["S", "2i", 0.193, 0.4408, 0.7057], ["S", "2i", 0.2114, 0.3579, 0.0912], ["S", "2i", 0.3828, 0.8364, 0.1074], ["S", "2i", 0.4145, 0.7614, 0.4982]], "relaxed_in": "r²SCAN", "starting_structure": "a guess, made by putting other elements into another crystal's structure, and relaxing or resizing it with learned potentials"}, "values": {"sites": {"Mg": {"Vzz_1e21_V_per_m2": -0.65, "asymmetry": 0.16, "isotope": "25Mg", "quadrupole_coupling_size_MHz": 3.13, "highest_NQR_line_MHz": 0.933}, "Ti1": {"Vzz_1e21_V_per_m2": -2.43, "asymmetry": 0.21, "Vzz_axis": "at 36° to its shortest bond (to S)", "isotope": "49Ti", "quadrupole_coupling_size_MHz": 14.5, "highest_NQR_line_MHz": 3.09}, "Ti2": {"Vzz_1e21_V_per_m2": -2.05, "asymmetry": 0.19, "Vzz_axis": "at 51° to its shortest bond (to S)", "isotope": "49Ti", "quadrupole_coupling_size_MHz": 12.3, "highest_NQR_line_MHz": 2.62}, "Ti3": {"Vzz_1e21_V_per_m2": -2.33, "asymmetry": 0.14, "Vzz_axis": "at 58° to its shortest bond (to S)", "isotope": "49Ti", "quadrupole_coupling_size_MHz": 13.9, "highest_NQR_line_MHz": 2.98}, "S1": {"Vzz_1e21_V_per_m2": 1.48, "asymmetry": 0.46, "isotope": "33S", "quadrupole_coupling_size_MHz": 2.48, "highest_NQR_line_MHz": 1.28}, "S2": {"Vzz_1e21_V_per_m2": -1.65, "asymmetry": 0.51, "isotope": "33S", "quadrupole_coupling_size_MHz": 2.77, "highest_NQR_line_MHz": 1.44}, "S3": {"Vzz_1e21_V_per_m2": 1.67, "asymmetry": 0.21, "isotope": "33S", "quadrupole_coupling_size_MHz": 2.8, "highest_NQR_line_MHz": 1.41}, "S4": {"Vzz_1e21_V_per_m2": 1.62, "asymmetry": 0.26, "isotope": "33S", "quadrupole_coupling_size_MHz": 2.72, "highest_NQR_line_MHz": 1.37}, "S5": {"Vzz_1e21_V_per_m2": -1.25, "asymmetry": 0.94, "isotope": "33S", "quadrupole_coupling_size_MHz": 2.1, "highest_NQR_line_MHz": 1.19}}}, "ground_state": {"method": "r²SCAN", "program": "dft", "energy_above_hull_meV_per_atom": 2, "magnetic_order": "none"}, "notes_on_the_results": {"notes": ["At Mg, S1, S2, S3, S4 and S5, a coarser mesh of k-points may change the gradient by up to a quarter, or by 0.04 × 10²¹ V/m² where it is small.", "Where the asymmetry is near 1, Vzz's sign and axis say little.", "The remaining notes are on the crystal's structure and ground state.", "The ground state's Fermi level lies about 0.4 eV above a gap of about 0.4 eV, with 2 electrons between them for every 16 atoms."]}, "run_times": {"this_property": ["r²SCAN single point with electric field gradients, 2 runs (16 atoms): 24 s (336 k-points) and 44 s (693 k-points) on 16 vCPUs (AMD EPYC)."]}}